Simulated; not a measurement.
{"material": "amorphous Zn₅₂In₃₃Si₁₅ oxide", "nominal_atomic_percent": {"In": 14.25, "O": 56.8, "Si": 6.48, "Zn": 22.46}, "how_its_cells_were_made": "The learned potential PET-MAD-S 1.6 cooled 6 melts of about 98 atoms (starting temperature 2800 to 3300 K) at 61 to 72 K/ps, with its pressure corrected to DFT's, to 45% of their starting temperature, and then to 300 K in a few ps. VASP, in r²SCAN+rVV10 without spin, then relaxed each glass's atoms and volume at 0 K. Springs kept the hot anions from pairing. So fast a quench leaves more disorder than a real glass has, and the composition may really crystallise or unmix.", "cell": "Number 4 of 6. One cell's values scatter about the glass's.", "atoms_in_the_cell": {"In": 14, "O": 55, "Si": 6, "Zn": 22}, "structure": {"method": "A learned potential's quench, last relaxed in r²SCAN+rVV10 by our DFT code.", "cubic_cell_side_angstrom": 10.709, "positions_angstrom": {"In": [[7.13, 0.14, 9.63], [0.6, 9.39, 0.9], [4.45, 2.18, 7.61], [6.44, 6.57, 4.57], [0.96, 4.05, 7.43], [8.21, 4.39, 2.0], [4.27, 9.37, 1.84], [6.07, 1.7, 2.37], [5.83, 5.13, 7.78], [2.48, 1.42, 1.44], [3.91, 9.93, 9.3], [0.89, 3.67, 3.15], [2.7, 3.98, 10.19], [2.35, 6.5, 2.3]], "O": [[2.81, 3.32, 6.33], [2.94, 0.79, 8.25], [3.7, 0.06, 0.45], [7.22, 0.63, 0.99], [4.4, 3.88, 8.9], [6.29, 8.55, 2.01], [5.81, 9.37, 8.65], [6.28, 3.17, 6.87], [1.75, 5.54, 8.81], [7.19, 4.46, 9.3], [4.77, 0.24, 3.09], [9.22, 0.44, 5.58], [5.62, 1.45, 9.25], [2.07, 1.98, 3.48], [0.78, 7.07, 1.18], [2.46, 6.5, 5.98], [7.4, 1.65, 4.06], [0.09, 7.41, 6.77], [10.08, 1.86, 3.52], [0.18, 8.48, 9.8], [9.53, 4.04, 8.17], [1.44, 10.11, 5.29], [5.5, 6.11, 2.64], [3.76, 8.22, 0.02], [4.5, 6.59, 8.77], [0.77, 7.24, 4.11], [8.43, 9.27, 7.22], [9.98, 4.94, 3.0], [3.51, 5.7, 0.54], [4.91, 2.99, 3.75], [8.57, 6.89, 4.81], [1.69, 10.17, 2.44], [0.33, 5.04, 5.64], [2.72, 4.81, 3.39], [2.67, 8.85, 7.9], [3.96, 2.9, 0.89], [9.04, 3.03, 5.66], [6.45, 3.53, 1.38], [7.95, 9.01, 10.33], [7.39, 4.65, 3.99], [0.01, 10.63, 7.72], [4.36, 0.74, 5.93], [8.0, 6.52, 1.67], [9.14, 3.7, 0.14], [8.37, 1.02, 8.11], [7.15, 6.87, 7.56], [1.18, 2.86, 9.1], [9.35, 6.13, 9.78], [9.54, 8.8, 1.98], [5.95, 6.73, 0.09], [5.97, 8.57, 5.17], [3.45, 8.01, 3.15], [5.19, 5.48, 5.8], [0.71, 0.74, 0.15], [1.32, 3.36, 1.1]], "Si": [[4.35, 6.77, 10.36], [9.2, 10.68, 7.15], [8.9, 1.76, 4.66], [8.79, 4.62, 9.51], [6.44, 6.98, 1.65], [0.89, 6.59, 5.61]], "Zn": [[1.13, 0.92, 8.93], [7.0, 7.75, 9.27], [8.12, 2.84, 7.42], [9.71, 7.18, 3.13], [9.14, 4.88, 4.88], [3.51, 2.06, 4.73], [4.56, 4.26, 2.28], [10.63, 2.55, 0.03], [5.32, 10.25, 4.74], [2.88, 6.93, 7.8], [3.44, 4.9, 5.26], [8.85, 7.44, 6.66], [5.7, 3.08, 10.31], [9.2, 7.65, 0.26], [0.77, 0.56, 3.94], [6.44, 8.78, 6.95], [6.34, 3.38, 4.97], [0.69, 8.82, 7.98], [0.65, 6.56, 10.0], [2.72, 10.44, 6.6], [7.89, 9.69, 1.6], [2.06, 8.89, 4.05]]}}, "density": {"method": "The volume that VASP's r²SCAN+rVV10 gave after the learned potential's quench.", "known_error": "It was 4% from the measured density (root mean square) in 45 oxide glasses and dense films.", "g_per_cm3": 5.54}, "thermal_conductivity": {"method": "Calculated by the harmonic theory of Allen and Feldman, in r²SCAN+rVV10 without spin, by our plane-wave PAW DFT code. That relaxed the cell's atoms again at its volume, to 0.003 eV/Å, and found its force constants by perturbation theory, at 500 eV and Γ. They were interpolated to 4×4×4 wavevectors, with the long-ranged forces of the Born charges. A mode's diffusivity sums its couplings to the others by the heat flux, and we gave that sum's delta function a Gaussian's standard deviation of 1 meV, which is four spacings of the lower half of the modes. The modes have Bose–Einstein statistics, and the structure is frozen at every temperature. Anharmonicity, the long free paths of sound waves, any electrons' heat and a film's interfaces are left out.", "known_error": "It usually reads low, and it failed its check on films. For about 55 bulk oxide glasses at room temperature, it gave a median 0.8 of the measured value, and 0.65 to 1.1 for eight in ten. About a quarter of those were measured as diffusivities, which we multiplied by our own heat capacities. For 19 oxide and nitride films the median was 0.8 too, but that range was 0.5 to 1.6, and it predicted the changes between one laboratory's films no better than assuming none. In–Zn and In–Ga–Zn oxides read 0.45 to 0.75, and no oxide of Hf or Zr could be checked. Other temperatures are nearly unchecked, and the cold values can be much lower still, as Si₃N₄'s was at 100 K.", "at_300_k_w_per_m_k": 0.708, "along_x_y_and_z_at_300_k_w_per_m_k": [0.656, 0.725, 0.743], "by_temperature_w_per_m_k": {"100 K": 0.423, "150 K": 0.542, "200 K": 0.619, "250 K": 0.672, "300 K": 0.708, "400 K": 0.752, "500 K": 0.776, "600 K": 0.791}}, "dielectric_response": {"method": "Perturbation theory in r²SCAN+rVV10 by our DFT code, on a shifted 2×2×2 mesh, with the ions' part from the harmonic modes at Γ. One soft mode can dominate that part in a cell.", "known_error": "These weren't themselves checked against measurements. In 356 oxide cells both constants were a median 2% above those of a method in VASP, whose static constant erred by about 25% against measured oxides. That one was 1.6 to 1.8 times too high for five of nine films with much La or Zr, and only 0.4 to 0.6 of the four highest measured constants, those of Nb₂O₅, SrTa₂O₆, LaLuO₃ and a bismuth borate.", "electronic_dielectric_constant": 3.88, "static_dielectric_constant": 12.2, "mean_born_charges_e": {"In": 3.17, "O": -1.99, "Si": 3.22, "Zn": 2.09}}, "run_times": ["r²SCAN+rVV10 relaxation, perturbation theory with a field and Allen–Feldman sums in our DFT code (97 atoms): 580 s on 16 vCPUs (AMD EPYC)."]}